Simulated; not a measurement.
{"formula": "CaNi2O3(O2)", "space_group": "Pmmn", "property": "electronic permittivity and Born charges", "method": {"name": "HSE06 perturbation theory, with the ions held, on the structure from r²SCAN+U (U = 2.4 eV on Ni), in its magnetic order and averaged over that order's domains", "program": "dft", "known_error": "In our tests of HSE06 on 15 magnetic insulators, beside four in which it gave no value or didn't finish, the electronic permittivity was typically 6% from the measured one, and no crystal's mean error was much over 10%, except in two compounds of Eu, whose values were 20 and 51% too high."}, "notes": ["The indices and the reflectance, at normal incidence, hold well below the gap and above the vibrations, and the polarisability is by Clausius and Mossotti's relation. A single permittivity is a mean over directions, and the single index and the reflectance follow from the mean electronic permittivity. The principal indices are listed lowest first, and the birefringence is their spread.", "Tensors have x along a and y in the plane of a and b, and a Born tensor is that of the atom at its site's listed position, with a row for each direction of the field. An element's sites are numbered in the structure's order.", "The structure's stability wasn't tested in HSE06.", "The remaining notes are on the crystal's structure and ground state.", "In our tests on oxides, the gap in r²SCAN with a U missed measured ones by 0.5 eV on average, and was about as often too wide as too narrow.", "r²SCAN+U can choose the wrong magnetic order, or give one to a crystal that really has none."], "caution": "Some of these results are doubtful; see the notes after them.", "structure": {"origin_choice": 2, "cell": {"a": 3.633, "b": 10.413, "c": 5.433}, "sites": [["Ca", "2a", 0.25, 0.25, 0.0584], ["Ni", "4e", 0.25, 0.6002, 0.5134], ["O", "2b", 0.25, 0.75, 0.6811], ["O", "4e", 0.25, 0.068, 0.3955], ["O", "4e", 0.25, 0.6792, 0.1881]], "relaxed_in": "r²SCAN+U (U = 2.4 eV on Ni)", "starting_structure": "a calculated one from the Alexandria database"}, "values": {"electronic_permittivity": 5.19, "refractive_index": 2.28, "principal_refractive_indices": [1.814, 2.429, 2.524], "birefringence": 0.71, "reflectance_below_the_gap": 0.152, "electronic_polarisability_Å3_per_formula_unit": 14.3, "electronic_permittivity_tensor": [[6.37, 0, 0], [0, 5.9, 0], [0, 0, 3.29]], "born_charges_e": [{"site": "Ca", "mean": 2.56, "tensor": [[2.67, 0, 0], [0, 1.77, 0], [0, 0, 3.25]]}, {"site": "Ni", "mean": 2.85, "tensor": [[4.07, 0, 0], [0, 3.44, 0.43], [0, 0.12, 1.06]]}, {"site": "O1", "mean": -1.75, "tensor": [[-0.87, 0, 0], [0, -3.13, 0], [0, 0, -1.25]]}, {"site": "O2", "mean": -2.21, "tensor": [[-3.85, 0, 0], [0, -2.04, 0.36], [0, 0.19, -0.75]]}, {"site": "O3", "mean": -1.05, "tensor": [[-1.12, 0, 0], [0, -0.72, 0.73], [0, -0.25, -1.31]]}]}, "ground_state": {"method": "r²SCAN+U", "program": "dft", "energy_above_hull_meV_per_atom": 124, "magnetic_order": "antiferromagnetic"}, "notes_on_the_results": {"notes": ["Those differ slightly, which adds to the error of any difference between the runs, and can by itself fail a check.", "The field's first k-mesh was too coarse, so HSE06's response is from a finer one.", "Where the gap without exact exchange is narrow or closed, as it is here, HSE06's electronic permittivity can be far off."]}, "run_times": {"this_property": ["HSE06 single point (32 atoms, 24 k-points, spin-polarised): 15 min on 16 vCPUs (AMD EPYC).", "HSE06 DFPT permittivity and Born charges with their ground state (32 atoms, 24 k-points, spin-polarised): 2.5 h on 32 vCPUs (AMD EPYC).", "PBEsol+U single point, 2 runs (32 atoms, 30 k-points, spin-polarised): 24 to 30 s each on 4 vCPUs (AMD EPYC).", "PBEsol+U single point (32 atoms, 240 k-points, spin-polarised): 46 s on 16 vCPUs (AMD EPYC).", "PBEsol+U search for the lowest filling of the orbitals (32 atoms, 9 k-points, spin-polarised, light settings): 2.0 min on 4 vCPUs (AMD EPYC).", "PBEsol+U single point with band energies, 2 runs (32 atoms, 240 k-points, spin-polarised): 40 s (bands at 13 k-points) and 89 s (bands at 170 k-points) on 16 vCPUs (AMD EPYC).", "HSE06 DFPT permittivity and Born charges with their ground state (32 atoms, 96 k-points, further k-points of its own for the field's response, spin-polarised): 1.7 h on 32 vCPUs (AMD EPYC).", "Together these used 140 vCPU-hours."]}}